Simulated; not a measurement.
{"formula": "MgTiO3", "space_group": "R-3", "property": "how the gap and the moments change with volume and pressure", "method": {"name": "a calculation under pressure, starting from the crystal as relaxed in rVV10", "program": "VASP 6.6.1", "run_in": "rVV10", "as_run": ["VASP calculated the response to pressure, in rVV10."], "in_general": "The crystal is held at 2% less and more volume, or 1% if its gap is narrow, with its shape and atoms relaxed, in the ground state's own method and magnetic order. The gap is that method's own, and not a hybrid's. No slope counts where the two sides differ widely, as when another band edge or spin state takes over. Our DFT code or VASP gives each cell's forces, stress, moments and levels. Our DFT code relaxes the atoms, and our own scripts do so for VASP, whose stress they correct for its cutoff. They also choose the cells and take differences."}, "structure": {"cell": {"a": 5.106, "c": 14.026}, "sites": [["Mg", "6c", 0, 0, 0.145], ["Ti", "6c", 0, 0, 0.3566], ["O", "18f", 0.0172, 0.3708, 0.9197]], "relaxed_in": "rVV10", "starting_structure": "a measured one from the Crystallography Open Database"}, "values": {"gap's_slope_with_the_logarithm_of_the_volume_in_eV": -1.71, "gap's_slope_with_pressure_in_meV_per_GPa": 10.5, "least_direct_gap's_slope_with_the_logarithm_of_the_volume_in_eV": -1.79, "growth_of_the_moments_for_1%_more_volume_in_%": null, "bulk_modulus_under_hydrostatic_pressure_in_GPa": 162}, "notes_on_the_results": {"notes": ["VASP calculated the response to pressure, in rVV10.", "Under pressure: with 2% less and more volume (steps of 0.02 in ln V), and the shape and atoms relaxed, the pressure changes by +3.40 and −3.10 GPa, which is a bulk modulus of 162 GPa. Each 1% of volume changes a by 0.28% and c by 0.44%.", "The rVV10 gap changes by +35 meV when squeezed and by −33 meV when stretched, so dE/d ln V is −1.71 eV and dE/dP is 10.5 meV per GPa.", "The least direct gap changes by +37 meV when squeezed and by −35 meV when stretched, so its dE/d ln V is −1.79 eV and its dE/dP is 11.0 meV per GPa."]}, "run_times": {"this_calculation": ["The learned potential PET-OMat, finite-difference Hessian to precondition DFT's relaxation, 5 runs (10 atoms): 8 to 10 s each on 4 vCPUs (AMD EPYC), summing to 43 s.", "VASP, rVV10 relaxation in a fixed cell, 5 runs (10 atoms, 432 k-points): from 1.9 min to 4.7 min (both of those: 2 steps) on 16 vCPUs, summing to 16 min.", "VASP, rVV10 single point with band energies, 3 runs (10 atoms, 98 k-points): from 56 s (bands at 45 k-points) to 77 s (bands at 55 k-points) on 16 vCPUs (AMD EPYC), summing to 3.2 min.", "Together these used 5.1 vCPU-hours."]}}